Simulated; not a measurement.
{"formula": "Pd8AuGe2", "space_group": "Immm", "property": "Mössbauer parameters", "of": {"nucleus": "197Au"}, "method": {"name": "r²SCAN", "program": "dft", "known_error": "Those of linear gold(I) were 11 to 38% too small, and those of square-planar gold(III) up to 1.9 mm/s off, most of all where the measured one is near zero."}, "notes": ["Spin–orbit coupling is left out, which can move the gradients at and beside Au. In our tests it moved some heavy elements' by next to nothing, and Bi's in Bi₂Se₃ by over half."], "values": {"sites": {"Au": {"isomer_shift_mm_per_s": null, "quadrupole_splitting_mm_per_s": 0.32, "Vzz_1e21_V_per_m2": 2.97, "asymmetry": 0.12, "Vzz_axis": "along b"}}}, "structure": {"cell": {"a": 4.01, "b": 7.007, "c": 12.05}, "sites": [["Pd", "4g", 0, 0.3043, 0], ["Pd", "4i", 0, 0, 0.1525], ["Pd", "8l", 0, 0.2205, 0.337], ["Au", "2b", 0, 0.5, 0.5], ["Ge", "4j", 0.5, 0, 0.3142]], "relaxed_in": "r²SCAN", "starting_structure": "a calculated one from the Alexandria database"}, "ground_state": {"method": "r²SCAN", "program": "dft", "energy_above_hull_meV_per_atom": 27, "magnetic_order": "none"}, "notes_on_the_results": {"notes": ["The parameters are for atoms at rest. Velocities are for the γ ray of 77.3 keV. The splitting has the sign of eQVzz, for the ground level's tabulated quadrupole moment Q of +547 mb (Stone, IAEA, INDC(NDS)-0833, 2021).", "At Au the isomer shift comes out as +1.66 mm/s.", "At Au, a coarser mesh of k-points changes the quadrupole splitting by 0.02 mm/s.", "By Löwdin's projections in the DFT code, Au's d orbitals hold 9.70 electrons, and dxy + dx²−y² − (dxz + dyz)/2 − dz² is +0.01, with z along the axis of Vzz. These counts move charge from anions to cations, so they compare only between sites with like neighbours, and to about 0.03 electron. A positive imbalance makes Vzz more positive, but uneven p orbitals, which aren't counted, often outweigh it.", "The isomer shift is against a source in Pt, from the density at the nucleus by a straight line that is fitted to the measured shifts of 12 sites. It misses those by nearly a fifth of their range, so the shift isn't given as a value."]}, "run_times": {"this_property": ["r²SCAN single point with electric field gradients (11 atoms, 1,152 k-points): 2.1 min on 4 vCPUs (Intel Xeon).", "r²SCAN single point with electric field gradients on a coarser k-mesh as a check (11 atoms, 480 k-points): 64 s on 4 vCPUs (Intel Xeon).", "r²SCAN single point (11 atoms, 480 k-points): 28 s on 4 vCPUs (AMD EPYC).", "Together these used 14 vCPU-minutes."]}}